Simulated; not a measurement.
{"step": "iPr-amd* + CH3OH* → HiPr-amd* + CH3O*", "abbreviations": {"HiPr-amd": "N,N'-diisopropylacetamidine, C8H18N2", "iPr-amd": "N,N'-diisopropylacetamidinate, C8H17N2"}, "face": "Co(0001)", "about": "Part of a network of reactions for the thermal atomic layer deposition of Co on itself. The slab was cut from the crystal at rev-vdW-DF2's lattice (a = 2.478, c = 4.003 Å), and is 6.0 Å thick, with its lowest 50% of atoms held. It's a magnet in rev-vdW-DF2, with up to 1.7 μB on an atom, and the learned potentials that proposed its structures take no spin. In rev-vdW-DF2's tests of this slab with Cl, CO and an adatom, a finer k-mesh than the energies' moved an energy of adsorption by up to 0.02 eV (1.2%), a wider cell (where the site was the same) by 0.01 eV (0.7%), and more held layers by 0.02 eV (0.9%), where the percentages are of those energies' mean size. r²SCAN+rVV10 makes the clean slab a stronger magnet than rev-vdW-DF2 does (1.80 μB an atom against 1.67), and can stand apart on it: counted from CH₄ and H₂, it puts a C atom 0.67 eV higher, against at most 0.13 on the pure metals without spin.", "method": "Plane-wave PAW DFT in our DFT code. rev-vdW-DF2 made the structures and vibrations, from starts that learned potentials proposed, and r²SCAN+rVV10, optB88-vdW and RPBE are single points on those structures. optB88-vdW is close kin to rev-vdW-DF2, so their agreement shows little, and RPBE has no dispersion, so it binds large fragments too weakly. A star marks what is adsorbed. Each fragment is alone in its cell on a clean face, where a film that grows is crowded and rough. Energies are electronic, with no zero-point energy unless they say so. The slab is Co100, with its lowest 50 atoms held, in a cell of 1.33 nm² by 25 Å, with a dipole correction. Its k-mesh is 2×2 shifted for structures and 2×2 shifted for energies, which are extrapolated from a Gaussian smearing of 0.2 eV. Each energy had a search for lower electronic states. rev-vdW-DF2's also tested for a magnet, and the other methods have spin only where it found one. Wavenumbers are with the slab held still, so by the reduced mass the stretch of a bond to one of its atoms is too low, by up to about half where that atom is much the lighter. Reactants and products are each at their lowest found, and apart, from runs that aren't among those timed here. Atoms count as bonded within 1.22 times the sum of their covalent radii plus 0.1 Å, and hollows of different stacking aren't told apart.", "search": "The learned potential PET-MAD began 18 scans and 40 guesses with the bonds half made, and refined the lowest, which it also tried at 24 other places. Another learned potential climbed from 32 copies of the lowest tops. DFT tried 3 of the lowest paths, and a lower one may exist. Moves between sites and conformers are taken to be faster than the step. One calculator jumped between all these structures, which is the likely cause of any warning on its trajectory's energy.", "known_errors": ["Against 15 barriers of small molecules on Ru, Rh, Ir and NiAl, derived from measurements (three are those of functionals that match molecular beams, one of them RPBE), the mean absolute error was 0.41 eV (46% of the mean size) in rev-vdW-DF2, 0.50 (55%) in r²SCAN+rVV10, 0.35 (39%) in optB88-vdW and 0.16 (18%) in RPBE. On average rev-vdW-DF2 put the 7 from the gas 0.56 eV (77%) too low, the 5 splittings on the surface 0.29 eV (31%) too low and the 3 recombinations 0.28 eV (22%) too high. In rev-vdW-DF2, 29 differences between them of over 0.2 eV (0.87 on average) were 58% off, and 86% had the right sign. So rev-vdW-DF2 missed our pass mark (0.2 eV and 25%, with differences under 50% off and 85% right in sign). RPBE met it. Trends between faces are barely tested. No measured case had a halogen, a precursor or a large ligand, or was on Mo or a silicide.", "A random 162 steps were searched again on PET-MAD alone, about three times as hard and from another seed. In rev-vdW-DF2 its top was over 0.1 eV lower (about 14% of a typical barrier) in 24, and that much higher in 11. Only 10 of the lower ones were converged saddles that lead to the products, and those were at most 0.5 eV lower.", "As a test of the program alone, VASP made r²SCAN+rVV10 single points on the same structures for 1099 steps of smaller fragments without spin. Its barriers differed from our DFT code's by a mean 0.004 eV (0.6% of their mean size), and by at most 0.03."], "outcome": "The top is a saddle that was converged on DFT's forces, with a negative curvature along its mode. DFT relaxations from its two sides gave the structures before and after it. Those could stop at 0.05 eV/Å, so either may be a shelf and no true minimum.", "top_above_the_reactants_eV": {"r²SCAN+rVV10": 0.44, "optB88-vdW": 0.42, "RPBE": 0.82}, "reaction_energy_eV": {"rev-vdW-DF2": -0.44, "r²SCAN+rVV10": -0.38, "optB88-vdW": -0.4, "RPBE": 0.03, "range": "0.47 eV, 150% of their mean size (0.06 eV without RPBE)", "signs": "too near zero to tell"}, "rates": {"about": "By transition-state theory, at kT/h over the highest in free energy of the top and the two sides, with no tunnelling, diffusion or count of equivalent paths. Where two fragments meet, a constant is per site, and is to be multiplied by both coverages. The adsorbate's atoms vibrate harmonically on a rigid slab, with imaginary modes and those under 50 cm⁻¹ raised to that, which understates the entropy of what is loosely bound.", "°C": [200, 300, 400], "forward": {"rev-vdW-DF2_zero_point_change_to_the_top_eV": -0.14, "rev-vdW-DF2_prefactor_over_the_top_at_300_°C_per_s": "4.7e+11", "log10_rate_constant_per_s": {"rev-vdW-DF2": [9.0, 9.5, 9.8], "r²SCAN+rVV10": [8.5, 9.1, 9.4], "optB88-vdW": [8.7, 9.2, 9.6], "RPBE": [4.4, 5.7, 6.6], "range": [4.6, 3.8, 3.2], "range_without_RPBE": [0.5, 0.4, 0.4]}}, "backward": {"rev-vdW-DF2_zero_point_change_to_the_top_eV": -0.16, "rev-vdW-DF2_prefactor_over_the_top_at_300_°C_per_s": "3.2e+13", "log10_rate_constant_per_s": {"rev-vdW-DF2": [6.3, 7.6, 8.5], "r²SCAN+rVV10": [6.4, 7.7, 8.6], "optB88-vdW": [6.3, 7.6, 8.6], "RPBE": [6.7, 7.9, 8.8], "range": [0.4, 0.3, 0.3], "range_without_RPBE": [0.1, 0.1, 0.1]}}}, "in_rev-vdW-DF2": {"apart": {"iPr-amd*": "N to 2 Co; H to 1 Co; N to 1 Co", "CH3OH*": "O to 1 Co", "HiPr-amd*": "C to 1 Co; N to 2 Co; N to 1 Co", "CH3O*": "O to 3 Co"}, "along_the_path": {"before": {"eV_against_the_top_on_the_structures_mesh": -0.05, "parting_O32–H33_Å": 1.03, "forming_N6–H33_Å": 1.62, "bonded": "N to 1 Co; N to 2 Co; O to 1 Co"}, "top": {"eV_against_the_top_on_the_structures_mesh": 0.0, "parting_O32–H33_Å": 1.18, "forming_N6–H33_Å": 1.31, "bonded": "N to 1 Co; N to 2 Co; O to 1 Co"}, "after": {"eV_against_the_top_on_the_structures_mesh": -0.16, "parting_O32–H33_Å": 1.64, "forming_N6–H33_Å": 1.06, "bonded": "C to 1 Co; N to 1 Co; N to 2 Co; O to 1 Co"}}, "at_the_top": {"bonds_to_the_slab_Å": {"N6–Co(s)": [2.13], "N17–Co(s)": [1.99, 2.08], "O32–Co(s)": [1.97]}, "own_bonds_Å": {"C1–C5": 1.52, "C5–N6": 1.36, "N6–C7": 1.49, "C7–C9": 1.52, "C7–C13": 1.54, "C5–N17": 1.4, "N17–C18": 1.5, "C18–C20": 1.53, "C18–C24": 1.53, "C28–O32": 1.42, "N6–H33": 1.31, "O32–H33": 1.18}, "bader_charge_e": -0.69, "bader_charges_e": {"C1": 0.01, "C5": 0.76, "N6": -1.1, "C7": 0.33, "C9": -0.01, "C13": 0.02, "N17": -1.06, "C18": 0.31, "C20": 0.02, "C24": 0.01, "C28": 0.5, "O32": -1.12}, "work_function_eV": {"clean": 5.22, "with_it": 3.82}, "d_band_centre_of_the_bonded_atoms_when_clean_eV": -1.39, "moment_of_the_cell_μB": {"clean": 165.6, "with_it": 164.87}, "largest_move_of_a_slab_atom_Å": 0.21, "wavenumbers_cm-1": "689i 57 62 71 86 93 105 108 117 122 149 162 175 185 203 212 222 247 258 282 312 325 331 347 370 382 410 424 468 499 520 582 650 750 810 850 879 894 902 921 928 950 976 990 1037 1082 1095 1103 1111 1120 1134 1137 1142 1222 1248 1270 1291 1324 1329 1339 1345 1356 1361 1367 1380 1406 1411 1413 1415 1420 1421 1427 1430 1433 1444 1445 1449 1455 1520 2659 2762 2863 2913 2921 2927 2930 2936 2950 2955 2974 2977 2985 3001 3010 3014 3017 3025 3037 3053", "structure_Å": "C1 0.00 0.00 2.92; H2 0.01 0.12 4.01; H3 1.03 -0.13 2.57; H4 -0.54 -0.93 2.70; C5 -0.67 1.17 2.23; N6 -2.02 1.32 2.30; C7 -2.81 0.47 3.24; H8 -2.51 -0.59 3.12; C9 -4.30 0.59 2.96; H10 -4.64 1.63 3.02; H11 -4.55 0.19 1.95; H12 -4.87 -0.02 3.68; C13 -2.56 0.93 4.68; H14 -1.50 0.93 4.96; H15 -2.94 1.96 4.82; H16 -3.10 0.28 5.38; N17 0.08 2.23 1.71; C18 1.06 2.93 2.62; H19 1.60 3.65 1.94; C20 0.30 3.78 3.62; H21 -0.37 4.48 3.10; H22 1.00 4.36 4.24; H23 -0.31 3.16 4.29; C24 2.15 2.10 3.29; H25 2.93 2.79 3.66; H26 1.78 1.52 4.15; H27 2.64 1.41 2.58; C28 -3.27 4.56 2.94; H29 -2.48 5.29 2.70; H30 -3.13 4.21 3.98; H31 -4.24 5.06 2.86; O32 -3.24 3.44 2.06; H33 -2.55 2.52 2.29; Co(s) -2.01 1.10 0.18; Co(s) -0.67 3.32 0.11; Co(s) 0.57 1.20 0.09; Co(s) -3.22 3.40 0.10"}}, "notes": ["Whatever has over nine atoms other than H is in a wider cell than the rest. Each energy is taken against its own cell's clean slab."], "run_times": ["a search for a fragment's poses with the learned potential PET-MAD (127 atoms): 1,775 s on 16 vCPUs (Intel Xeon).", "a search for a step's saddles with the learned potential PET-MAD (133 atoms): 2,504 s on 16 vCPUs (Intel Xeon).", "rev-vdW-DF2 search for a saddle and its ends in our DFT code, with the learned potential PET-MAD choosing the steps, 2 runs (133 atoms): 2,504 to 10,154 s each on 16 vCPUs (AMD EPYC, Intel Xeon).", "rev-vdW-DF2 relaxation of a slab in our DFT code (100 atoms): 225 s on 16 vCPUs (AMD EPYC).", "rev-vdW-DF2 single point on a slab in our DFT code, with a search for lower electronic states, 3 runs (100 to 133 atoms): 552 to 685 s each on 16 vCPUs (AMD EPYC, Intel Xeon).", "r²SCAN+rVV10 single point on a slab in our DFT code, with a search for lower electronic states, 2 runs (100 to 133 atoms): 836 to 932 s each on 16 vCPUs (AMD EPYC, Intel Xeon).", "optB88-vdW single point on a slab in our DFT code, with a search for lower electronic states, 2 runs (100 to 133 atoms): 289 to 464 s each on 16 vCPUs (AMD EPYC).", "RPBE single point on a slab in our DFT code, with a search for lower electronic states, 2 runs (100 to 133 atoms): 297 to 819 s each on 16 vCPUs (AMD EPYC, Intel Xeon).", "searches for saddles and their ends with a learned potential, and not DFT (133 atoms): 22 s on one shared H100.", "rev-vdW-DF2 force constants of an adsorbate by finite differences in our DFT code, 6 runs (133 atoms): 2,035 to 7,748 s each on 16 vCPUs (AMD EPYC, Intel Xeon)."]}